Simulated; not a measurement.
{"formula": "Cu2P7", "space_group": "C2/m", "property": "Seebeck coefficient against doping and temperature", "of": {"carriers": "electrons"}, "method": {"name": "Boltzmann equation at a constant relaxation time, on r²SCAN's bands with spin–orbit coupling", "program": "The DFT code and BoltzTraP2 26.3.1", "known_error": "In our tests on 18 doped crystals with gaps under 1 eV in r²SCAN, it missed 76 measured coefficients by 24 μV/K in the median, and nine in ten by under 100. Our checks add no k-points between the lines that a note describes, so a value can occasionally be off by several times what they show, above all where many bands cross near an edge, as in a supercell."}, "notes": ["Each mass is that of one parabolic band with as many electrons and the same conductivity or Seebeck coefficient. Those are of the electrons alone, and count the undoped crystal's own among them.", "The values without an axis are for grains of all orientations side by side. In so low a symmetry the axes are the conductivity's principal ones, which are found anew at each doping and temperature.", "While one sign of carrier conducts, the coefficient depends on how the relaxation time changes with energy, and not on its length. The second set of values has scattering in proportion to the density of states, which in doped crystals missed measurements by more, nearly always falling short, and sometimes had the wrong sign.", "Doping only moves the Fermi level in the static crystal's bands, which is crude at 10²¹ per cm³. Phonon drag and polarons are left out, and whether the crystal can be so doped or so heated isn't calculated."], "caution": "Some of these results are doubtful; see the notes after them.", "structure": {"cell": {"a": 12.646, "b": 7.243, "c": 14.646, "beta": 107.51}, "sites": [["Cu", "4i", 0.0337, 0, 0.3557], ["Cu", "4i", 0.1562, 0, 0.9669], ["Cu", "4i", 0.2813, 0, 0.5732], ["Cu", "4i", 0.3809, 0, 0.2061], ["P", "4i", 0.1042, 0, 0.796], ["P", "4i", 0.2233, 0, 0.4074], ["P", "4i", 0.3462, 0, 0.0442], ["P", "4i", 0.472, 0, 0.6445], ["P", "8j", 0.0192, 0.2538, 0.5781], ["P", "8j", 0.0924, 0.2646, 0.0181], ["P", "8j", 0.1195, 0.3425, 0.1692], ["P", "8j", 0.2017, 0.2422, 0.6225], ["P", "8j", 0.2053, 0.2346, 0.7758]], "relaxed_in": "r²SCAN", "starting_structure": "a calculated one from the Materials Project"}, "values": {"net_doping_per_cm3": [1e+18, 1e+19, 1e+20, 1e+21], "seebeck_coefficient_microvolt_per_K": {"300 K": [-529, -335, -162, -40], "600 K": [-632, -437, -245, -82], "900 K": [-275, -478, -294, -117]}, "seebeck_coefficient_with_scattering_by_density_of_states_microvolt_per_K": {"300 K": [-449, -257, -105, -16], "600 K": [-554, -364, -179, -38], "900 K": [56, -391, -229, -64]}, "seebeck_coefficient_by_axis_microvolt_per_K": {"best conducting": {"300 K": [-526, -330, -155, -39], "600 K": [-619, -423, -231, -77], "900 K": [-341, -463, -275, -108]}, "second": {"300 K": [-558, -364, -188, -36], "600 K": [-658, -462, -268, -63], "900 K": [-233, -484, -301, -91]}, "third": {"300 K": [-503, -309, -142, -57], "600 K": [-624, -430, -245, -135], "900 K": [-207, -504, -329, -178]}}, "conductivity_over_relaxation_time_1e18_per_ohm_m_s": {"300 K": [0.031, 0.31, 3.0, 26], "600 K": [0.029, 0.29, 2.9, 24], "900 K": [0.054, 0.26, 2.6, 22]}, "conductivity_over_relaxation_time_by_axis_1e18_per_ohm_m_s": {"best conducting": {"300 K": [0.051, 0.51, 4.9, 37], "600 K": [0.045, 0.45, 4.3, 32], "900 K": [0.069, 0.38, 3.6, 28]}, "second": {"300 K": [0.023, 0.23, 2.6, 32], "600 K": [0.028, 0.28, 2.9, 27], "900 K": [0.06, 0.28, 2.7, 23]}, "third": {"300 K": [0.018, 0.18, 1.6, 11], "600 K": [0.015, 0.15, 1.4, 12], "900 K": [0.031, 0.14, 1.4, 14]}}, "undoped_seebeck_coefficient_microvolt_per_K": {"600 K": 96, "900 K": 38}, "undoped_seebeck_coefficient_with_scattering_by_density_of_states_microvolt_per_K": {"600 K": 469, "900 K": 291}, "undoped_seebeck_coefficient_by_axis_microvolt_per_K": {"best conducting": {"600 K": 105, "900 K": 96}, "second": {"600 K": 11, "900 K": -78}, "third": {"600 K": 233, "900 K": 127}}, "undoped_conductivity_over_relaxation_time_1e18_per_ohm_m_s": {"600 K": 0.002, "900 K": 0.049}, "undoped_conductivity_over_relaxation_time_by_axis_1e18_per_ohm_m_s": {"best conducting": {"600 K": 0.0024, "900 K": 0.062}, "second": {"600 K": 0.0023, "900 K": 0.054}, "third": {"600 K": 0.0012, "900 K": 0.031}}, "undoped_carriers_of_each_sign_per_cm3": {"600 K": 2.8e+16, "900 K": 8.2e+17}, "fermi_level_above_the_conduction_band_bottom_eV": {"300 K": [-0.09, -0.02, 0.06, 0.23], "600 K": [-0.24, -0.12, 0.01, 0.22], "900 K": [-0.39, -0.24, -0.05, 0.19]}, "conductivity_mass_in_electron_masses": {"300 K": [0.91, 0.92, 0.93, 1.1], "600 K": [0.97, 0.97, 0.98, 1.2], "900 K": [1.1, 1.1, 1.1, 1.3]}, "seebeck_mass_in_electron_masses": {"300 K": [1.3, 1.3, 1.5, 1.3], "600 K": [1.5, 1.5, 1.5, 1.4], "900 K": [1.5, 1.5, 1.5, 1.5]}, "highest_power_factor_over_relaxation_time_1e10_W_per_m_K2_s": {"300 K": 8.9, "600 K": 22, "900 K": 33}, "doping_at_that_power_factor_per_cm3": {"300 K": 3e+20, "600 K": 3e+20, "900 K": 5e+20}, "seebeck_coefficient_at_that_power_factor_microvolt_per_K": {"300 K": -99, "600 K": -153, "900 K": -166}, "with_a_coefficient_of_at_least_100_microvolt_per_K": {"highest_power_factor_over_relaxation_time_1e10_W_per_m_K2_s": {"300 K": 8.9}, "doping_at_that_power_factor_per_cm3": {"300 K": 3e+20}, "seebeck_coefficient_at_that_power_factor_microvolt_per_K": {"300 K": -101}}, "gap_of_these_bands_eV": 0.79}, "ground_state": {"method": "r²SCAN", "program": "dft", "energy_above_hull_meV_per_atom": 0, "magnetic_order": "none"}, "notes_on_the_results": {"notes": ["The undoped crystal's own electrons and holes change the coefficient by 10 μV/K or more up to 10¹⁹ per cm³ at 900 K, and the second set's often at heavier doping and lower temperature too. Those values hang on the gap, and on giving electrons and holes the same relaxation time. r²SCAN usually makes a gap too narrow.", "The bands have a gap of 0.79 eV, against a gap of 0.80 eV without spin–orbit coupling.", "The sums count the calculated bands' states within 1.2 eV of the band edges, with BoltzTraP2's limit on the Fermi function's argument (fd._FD_XMAX) set to 60. For the second set, our script finds the mean squared velocity at each energy in bins of 0.005 meV, on up to eight randomly shifted k-meshes.", "BoltzTraP2 interpolated the bands from 1,859 k-points that symmetry leaves distinct, and misses further points near the edges by about 1 meV. The crystal's lattice planes lie up to 14.0 Å apart, so each k-point near a band edge was put on a line of 16 across the zone, at right angles to those planes. As a check, the sums were repeated with lines of half as many, and with a Fourier series that is smoother from one line to the next, each time with other random shifts. That changes the given tables of Seebeck coefficients and conductivities by 4% or less, with a coefficient's size taken as at least 86 μV/K and at most 500.", "The undoped values hang on the gap, and the coefficient above all on the assumption that electrons and holes have the same relaxation time. At 600 K they hold only for a perfect crystal, since a real one's defects can outnumber so few carriers. At 300 K so few carriers cross the gap that they aren't given.", "The highest power factor is sought among the dopings of 10¹⁷ to 10²¹ per cm³ that give the coefficient the carriers' own sign, and leave the Fermi level within 0.5 eV of the gap. At 300 K its coefficient is under 100 μV/K in size, so the carriers' own conduction of heat would leave a poor thermoelectric.", "The remaining notes are on the crystal's structure and ground state.", "At its size, the gap in r²SCAN is typically 20 to 40% too narrow, by our tests, and can be under half the real one."]}, "run_times": {"this_property": ["r²SCAN+SOC single point with band energies, 3 runs (36 atoms, 32 k-points): from 38 s (bands at 21 k-points) to 4.1 min (bands at 115 k-points) on 16 vCPUs, summing to 7.1 min.", "r²SCAN+SOC single point with band energies, 13 runs (36 atoms, 32 k-points): from 3.9 min to 14 min (both of those: bands at 127 k-points) on 16 vCPUs (Intel Xeon), summing to 1.9 h.", "BoltzTraP2, band interpolation and Boltzmann transport, 3 runs (36 atoms, 25 bands): from 13 s (935 irreducible k-points) to 31 s (1,859 irreducible k-points) on 4 vCPUs (Intel Xeon), summing to 72 s.", "Together these used 32 vCPU-hours."]}}